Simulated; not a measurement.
{"formula": "K3Sm(PO4)2", "space_group": "P2_1/m", "property": "refractive index and optical absorption", "method": {"name": "r²SCAN by independent particles, moved to HSE06's gap, without excitons, local fields, phonons or spin–orbit coupling", "program": "our DFT code"}, "notes": ["The 4f electrons of Sm are held in the core, so every transition from or to them is missing, and the real crystal can absorb light below these onsets.", "The onsets share the error of HSE06's gap. In our tests on 19 crystals other than halides to which it gave over 6 eV, HSE06 missed the measured gap, mostly an edge of absorption, by 0.65 eV on average, and was usually too narrow.", "The remaining notes are on the crystal's structure and ground state.", "Sm is calculated as trivalent, with its 4f electrons held in the core, so their moment and levels are left out. Its PAW file is pslibrary's, regenerated with an added f projector that was set by agreement with VASP.", "Sm's empty 4f level may really lie below the conduction band, and narrow the gap.", "The gap in r²SCAN is usually too narrow, unless a real 4f level lies inside it."], "values": {"refractive_index_at_long_wavelengths": 1.64, "electronic_permittivity": 2.7, "refractive_index_at_589_nm": 1.66, "refractive_index_at_589_nm_by_polarisation": {"at 21° from a": 1.65, "along b": 1.65, "at 22° from c": 1.66}, "birefringence_at_long_wavelengths": 0.011, "birefringence_at_589_nm": 0.012, "abbe_number": 70, "onset_of_direct_absorption_at_1_per_μm_eV": 7.16, "onset_above_band_gap_eV": 0.32, "onset_of_direct_absorption_at_10_per_μm_eV": 7.51, "direct_absorption_at_589_nm_per_μm": 0, "efficiency_of_an_ideal_solar_cell_0.5_μm_thick_by_direct_absorption_percent": 0.0}, "structure": {"cell": {"a": 7.409, "b": 5.638, "c": 9.476, "beta": 90.78}, "sites": [["K", "2e", 0.0069, 0.25, 0.1901], ["K", "2e", 0.2993, 0.25, 0.9176], ["K", "2e", 0.8639, 0.25, 0.5923], ["Sm", "2e", 0.5065, 0.25, 0.2914], ["P", "2e", 0.308, 0.25, 0.5738], ["P", "2e", 0.7333, 0.25, 0.9128], ["O", "2e", 0.2175, 0.25, 0.4254], ["O", "2e", 0.5132, 0.25, 0.5496], ["O", "2e", 0.6762, 0.25, 0.0692], ["O", "2e", 0.9381, 0.25, 0.8991], ["O", "4f", 0.2524, 0.0264, 0.6568], ["O", "4f", 0.3461, 0.5269, 0.1611]], "relaxed_in": "r²SCAN", "starting_structure": "a calculated one from the Materials Project"}, "ground_state": {"method": "r²SCAN", "program": "our DFT code", "energy_above_hull_meV_per_atom": 0, "magnetic_order_without_4f_moments": "none"}, "notes_on_the_results": {"notes": ["Every transition is moved up by 1.08 eV, which makes the least direct gap 6.89 eV, as in HSE06. The band gap in HSE06 is 6.84 eV, and without phonons nothing is absorbed between the two.", "The transition across r²SCAN's least direct gap, at Γ, is weak: its Kane energy 2|p|²/m is 0.17 eV, as a mean over polarisations. That is summed over the 3 transitions within about 0.03 eV of the lowest. The first transition at that point whose mean Kane energy is 1 eV or more lies 0.52 eV higher.", "Some polarisation reaches 1 per μm at 7.01 eV, and at 7.34 eV all of them do, a spread of 0.33 eV. The first polarisation lies along b and the last at 39° from a, 90° apart.", "Up to 14 eV, the mean ε₂, smoothed, has peaks of 1.7 at 8.1 eV and 3.2 at 10.7 eV."], "on_the_method": {"known_error": "We have no test with 4f electrons held in the core, and in our tests on 54 other crystals with direct gaps over 1.2 eV, it missed the refractive index measured below the gap by 3% on average."}}, "run_times": {"this_property": ["Our DFT code, HSE06 single point with band energies (28 atoms, 18 k-points, bands at 7 k-points): 3.8 min on 16 vCPUs (AMD EPYC).", "Our DFT code, r²SCAN single point with independent-particle optics, 2 runs (28 atoms, 48 k-points): 19 s (1 k-point for the optics, 68 empty bands) and 3.0 min (101 empty bands) on 16 vCPUs (AMD EPYC).", "Together these used 1.9 vCPU-hours."]}}